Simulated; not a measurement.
{"formula": "La2Mg5Zn12", "space_group": "R-3m", "property": "optical response and colour of a metal", "method": {"name": "r²SCAN", "program": "dft", "known_error": "In our tests on 21 metals, its reflectance near 633 nm missed the measured one by 4 percentage points in the median, but by 19 to 28 in copper, TiN and AuAl₂, and in an earlier test by 38 in VN."}, "notes": ["The spectrum is that of independent particles, without local fields or spin–orbit coupling. The free electrons' damping isn't calculated, but taken as 0.1 eV. The transitions between bands are smeared by 0.1 eV, and their lifetimes, which would smooth peaks and dips, are left out.", "A reflectance is a flat surface's at normal incidence, and the colour is that of its mirror reflection in daylight. They and ε are means over polarisations. The film is free-standing and has that mean ε, and the sunlight is AM1.5G. The sphere is far smaller than the wavelength, and a value for a range is a mean over photon energy. The dip is the lowest clear local minimum from 390 to 750 nm, and its place is only rough.", "r²SCAN misplaces the f levels of La, so the transitions from or to them are unreliable.", "The lowest plasmon is taken as the first energy at which ε₁ rises through zero with an ε₂ under 2, or under 5 if that zero is sharp. The strongest peak of energy loss can lie far higher. Over 8 eV ε₁ often grazes zero, so the plasmon can be many eV wide, and another zero could have counted. Its energy hasn't been tested against measurement."], "values": {"unscreened_plasma_energy_of_free_electrons_eV": 3.71, "least_unscreened_plasma_energy_over_polarisations_eV": 3.57, "polarisation_of_plasmon_and_onset": "along c", "lowest_plasmon_eV": 11.93, "interband_onset_eV": null, "reflectance_percent": {"450 nm": 64, "550 nm": 71, "633 nm": 69, "650 nm": 68}, "permittivity_at_633_nm": {"ε1": -14, "ε2": 32}, "dip_in_reflectance": {"wavelength_nm": 390, "reflectance_percent": 62}, "interband_ε2": {"0.5 eV": 94, "0.75 eV": 72, "1 eV": 62, "1.25 eV": 50, "1.5 eV": 41, "2 eV": 30, "3 eV": 13, "5 eV": 4.2}, "plasmonic_quality_−ε1/ε2_at_633_nm": 0.43, "colour_CIELAB": {"L*": 87, "a*": -2, "b*": 5, "C*": 5}, "sunlight_absorbed_by_an_opaque_piece_percent": 31, "daylight_through_a_10_nm_film_percent": 16, "width_of_hyperbolic_range_eV": 0.0, "absorption_of_a_small_sphere_in_water_um2_per_um3": {"400 to 700 nm": 12, "700 to 1350 nm": 3.2}, "mean_interband_ε2_from_800_to_2500_nm": 61}, "structure": {"cell": {"a": 9.309, "c": 13.789}, "sites": [["La", "6c", 0, 0, 0.3431], ["Mg", "6c", 0, 0, 0.0998], ["Mg", "9d", 0.5, 0, 0.5], ["Zn", "18f", 0.2891, 0, 0], ["Zn", "18h", 0.16, 0.84, 0.4863]], "relaxed_in": "r²SCAN", "starting_structure": "a calculated one from the Alexandria database"}, "ground_state": {"method": "r²SCAN", "program": "dft", "energy_above_hull_meV_per_atom": 32, "magnetic_order": "none"}, "notes_on_the_results": {"notes": ["The free electrons' plasma energy is 3.71 eV (3.6 across c and 4.0 along c). The plasmon is given for light polarised along c, where the crystal conducts best. With the transitions between bands, the lowest plasmon lies at 11.93 eV, where that polarisation's ε₁ rises through zero and ε₂, with the free electrons' part, is 0.49.", "For light polarised along c, the ε₂ of the transitions between bands is already over 1 at 0.3 eV, the lowest energy that is looked at, so no onset is given. A clear window, in which it stays under 1 just above the plasmon, is looked for only where the plasmon lies under 5 eV.", "At 633 nm, depending on the polarisation, it reflects 67% across c and 74% along c, a contrast of 7 points.", "The absorption of a small sphere of it in water has no strong, clear peak between 0.5 and 5 eV, but rises to 88 μm² per μm³ by 5 eV. The sphere's plasmon needs ε₁ near −3.5 and a small ε₂."]}, "run_times": {"this_property": ["r²SCAN single point with independent-particle optics (19 atoms, 6×6×6 k-mesh, 235 bands, k·p interpolation between the k-points): 60 s on 16 vCPUs (AMD EPYC)."]}}